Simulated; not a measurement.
{"formula": "In2SnO5", "space_group": "Cmcm", "property": "point defect", "of": {"defect": "Fe on Sn's site"}, "method": {"name": "r²SCAN supercell at one k-point, searched from several starting structures in PBEsol, relaxed in VASP, given its energies by single points in our DFT code, corrected for its size, and set against HSE06's band edges", "program": "VASP 6.6.1 for the supercells' structures, with our DFT code for their energies, our DFT code for the band edges and the permittivity, and pydefect 0.10.1 for the correction", "known_error": "Twenty-nine levels of Ti to Cu, nearly all in tetrahedral semiconductors, were 0.2 eV from measured ones on average, but both in gaps of over 3.5 eV were 0.8 too high; formation energies were 0.5 eV off for Schottky and Frenkel pairs, nearly all in halides, and a like calculation of neutral oxygen vacancies was 0.8 eV off. All those tests but the oxygen vacancies' had VASP's energies for the supercells, and not our DFT code's. The cells weren't relaxed again in our DFT code, which would usually change the energies only slightly. A capture's relaxation and emission peak are more sensitive to that."}, "notes": ["Charges from +4 to −4 were calculated, in a supercell of 80 atoms whose images lie 10.5 Å apart. There, at one mean-value k-point, away from Γ, VASP relaxed 46 defect structures with PBEsol, and then, with r²SCAN, the best at each charge that the defect held. A relaxation stops, often at its first step in the second functional, once it is predicted to gain under 4 meV more in the first or 8 meV in the second, and that gain is counted. One that runs out of steps may have up to 50 meV left. The size correction (after Kumagai and Oba) uses a static permittivity of 8.4 to 12.8 by axis.", "The remaining notes are on the crystal's structure and ground state.", "The gap of an oxide of Zn, Cd, In or tetravalent Sn in r²SCAN is often half the real one."], "caution": "Some of these results are doubtful; see the notes after them.", "values": {"host_band_gap_eV": 2.92, "stable_charges": [1, 0, -1], "further_charges_may_be_stable": true, "transition_levels": [{"charges": "+1/0", "above_valence_band_eV": 1.23, "below_conduction_band_eV": 1.69}, {"charges": "0/-1", "above_valence_band_eV": 2.23, "below_conduction_band_eV": 0.69}], "formation_energy_with_fermi_level_at_valence_band_top_eV": {"+3": 0.06, "+2": 0.61, "+1": -0.23, "0": 0.99, "-1": 3.23}, "formation_energy_with_fermi_level_in_mid_gap_eV": 0.99, "growth_for_these_energies": {"favours_the_defect": "most", "chemical_potentials_from_elements_at_0_K_eV": {"Fe": -2.57, "Sn": -3.41}, "in_equilibrium_with": ["the phases into which the crystal would decompose, in its place", "O₂ gas at 1000 K and 1 bar", "solid SnO₂ from the Materials Project", "solid Fe₂O₃ from the Materials Project"]}, "unpaired_electrons": {"+1": 3, "0": 4, "-1": 5}, "capture_of_a_carrier": {"charge_before": 1, "captures": "electron", "zero_phonon_line_eV": 1.7, "relaxation_energy_eV": 0.97, "mean_phonon_energy_meV": 63, "huang_rhys_factor": 15.3, "classical_barrier_to_nonradiative_capture_eV": 0.14, "emission_peak_if_radiative_eV": 0.73, "emission_width_at_300_K_eV": 0.63}}, "structure": {"cell": {"a": 4.019, "b": 10.726, "c": 10.5}, "sites": [["Sn", "4c", 0, 0.182, 0.25], ["In", "8f", 0, 0.1379, 0.5668], ["O", "4c", 0, 0.7451, 0.25], ["O", "8f", 0, 0.0503, 0.1158], ["O", "8f", 0, 0.2995, 0.0866]], "relaxed_in": "r²SCAN", "starting_structure": "a guess, made by putting other elements into a known structure and scaling its cell"}, "ground_state": {"method": "r²SCAN", "program": "our DFT code", "energy_above_hull_meV_per_atom": 58, "magnetic_order": "none"}, "notes_on_the_results": {"notes": ["Aligned by the mean electrostatic potential, HSE06's valence-band top lies 0.70 eV below r²SCAN's, and its conduction-band bottom 0.23 eV above r²SCAN's, whose gap is 2.00 eV with the supercell's settings. These values leave out spin–orbit coupling, which hardly changes the ground state's gap. Unless it is said below, a deep level stays put while those edges move, so its depth changes by that edge's shift.", "The formation energies and levels are from single points in our DFT code with r²SCAN, at the same k-point, on the structures that VASP relaxed: the perfect cell's and the defect's at charges of +4, +3, +2, +1, 0, −1, −2 and −4. The elements' energies are our DFT code's too, as the chemical potentials are. The structures, the spins, the orbitals that decide which states count and the relaxation that follows a capture are VASP's. So are r²SCAN's own gap and band edges above.", "At a charge of −1, with five unpaired electrons and 85% of the atoms' spin on one Fe, it has 6 O at 1.91 to 2.17 Å, where Sn had 6 O at 1.99 to 2.13 Å. At a charge of 0, with four unpaired electrons and 86% of the atoms' spin on one Fe, it has 6 O at 1.80 to 2.15 Å, where Sn had 6 O at 1.99 to 2.13 Å. At a charge of +1, with three unpaired electrons and 82% of the atoms' spin on one Fe, it has 6 O at 1.80 to 1.98 Å, where Sn had 6 O at 1.99 to 2.13 Å.", "These energies put the crystal 58 meV per atom above its competing phases of other formulas, so it is taken as level with them, which narrows the chemical potentials' range or fixes them.", "At a charge of +1 the defect can capture an electron from the conduction-band bottom, which frees 1.70 eV. The atoms then move, by 2.3 amu^½ Å in mass-weighted distance, and give 0.97 eV to phonons, so the emission peaks at 0.73 eV. Of that relaxation, 0.28 eV is the correction for the cell's size, mostly for the ions' polarisation beyond it. The motion and its forces are only those within the cell. By the forces that set off that motion, the phonons' mean energy is 63 meV, and so the Huang–Rhys factor is 15. That makes the band 0.58 eV wide at half its height in the cold, and 0.63 eV at 300 K. The two states' parabolas cross 0.14 eV up, which is the classical barrier to capture without light. Any error in HSE06's gap passes into these energies. Stiff modes rule the phonons' mean energy, so the Huang–Rhys factor is a lower bound. This isn't the light of a transition within Fe's own d or f shells, which wasn't calculated. In our tests in GaN, this method's emission peaks were 0.15 to 0.9 eV too low.", "Where Fe has a partly filled d or f shell, its levels are less sure, since r²SCAN misplaces such a shell. At a charge of +2 a state with two unpaired electrons lay lowest in PBEsol, but had some of its charge in a band. So the one that was kept, with no unpaired electrons, may be an excited state, and that charge more stable than it seems. At a charge of +3 a state with five unpaired electrons lay lowest in PBEsol, but had some of its charge in a band. So the one that was kept, with one unpaired electron, may be an excited state, and that charge more stable than it seems.", "These numbers aren't settled, and are only for information. With the Fermi level at the valence-band top, the formation energy came out at 2.38 eV at a charge of +4.", "With the Fermi level at the valence-band top, the formation energy is 9.12 eV at a charge of −2 and 18.17 eV at −4. By these runs those charges are never stable, and in a larger cell the defect may not keep them.", "O₂ is taken as no richer than at 1000 K and 1 bar, and all else is at 0 K. With the Fermi level less than 0.23 eV above the valence-band top its energy is below zero, so it would form until it had pushed the Fermi level back. No growth is in equilibrium with so unstable a crystal. Its own atoms' chemical potentials are on average 0.06 eV higher than those that are used, and one element's may be many times that, which would shift the formation energies, but not the levels.", "Only the nearest neighbours are listed, so longer bonds may be left out. HSE06 often makes so wide a gap too narrow, by a few tenths of an eV or, in the widest, by over 2 eV, so levels may lie further from one edge or both than is given, and one just inside the true gap may be missed. The edges' error also passes into the formation energies of charged states, and of those with a shallow or localised carrier."]}, "run_times": {"this_property": ["Our DFT code, r²SCAN single point (16 atoms, 48 k-points): 8 s on 4 vCPUs (AMD EPYC).", "Our DFT code, HSE06 single point with band energies (16 atoms, 81 k-points, bands at 3 k-points): 2.0 min on 16 vCPUs (AMD EPYC).", "Our DFT code, r²SCAN single point with band energies (16 atoms, 96 k-points, bands at 4 k-points): 9 s on 4 vCPUs (AMD EPYC).", "Our DFT code, r²SCAN DFPT Γ-point phonons, permittivity and Born charges with their ground state (16 atoms, 80 k-points, further k-points of its own for the field's response): 72 s on 16 vCPUs (AMD EPYC).", "pydefect, finite-size charge corrections, 54 runs: 2 to 3 s each on 4 vCPUs (AMD EPYC), summing to 2.1 min.", "Our DFT code, r²SCAN single point, 9 runs (80 atoms, 1 k-point): from 35 s (charged cell) to 2.7 min (spin-polarised, charged cell) on 4 vCPUs (Intel Xeon), summing to 9.1 min.", "Its runs, timed or not, include those on the perfect crystal, and any on an element, but not those behind its hull of competing phases."]}}